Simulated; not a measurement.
{"formula": "TiCo", "space_group": "Pm-3m", "property": "an error bar on a formation energy", "method": {"name": "BEEF-vdW's ensemble, starting from the crystal as relaxed in r²SCAN", "program": "VASP 6.6.1", "settings": {"compare": "elements"}, "run_in": "BEEF-vdW", "as_run": ["Energies in BEEF-vdW, by VASP. Each spread is one standard deviation over its ensemble of functionals, with the structures and densities held.", "The crystal was relaxed again in BEEF-vdW, from its ground state's magnetic order, and its volume grew by 0.7%."], "by_quantity": ["formation energy: BEEF-vdW, with its ensemble's spread"], "in_general": "The crystal, its elements and competing phases are relaxed in BEEF-vdW, which has an ensemble of variants (Wellendorff et al., 2012). All variants are GGAs with the same dispersion, so their spread misses shared errors. Of our 124 nonmagnetic compounds, 65% had a measured enthalpy within one spread. BEEF-vdW's formation enthalpies averaged 0.18 eV per atom too shallow for insulators, 0.12 for carbides, nitrides and borides, and about right for intermetallics. VASP gives the energies, their parts, forces and stresses, and ASE makes the ensemble's members from the parts. Our own scripts step the structures to their minima, take differences between phases, and work out the members' spread and shares."}, "notes": ["Energies in BEEF-vdW, by VASP. Each spread is one standard deviation over its ensemble of functionals, with the structures and densities held.", "It wasn't set against any competing phase.", "All the ensemble's functionals are GGAs, so its spread leaves out what a U or exact exchange would do to d or f electrons with moments. Our 124 test compounds had no moments."], "structure": {"cell": {"a": 2.988}, "sites": [["Ti", "1a", 0, 0, 0], ["Co", "1b", 0.5, 0.5, 0.5]], "relaxed_in": "r²SCAN", "starting_structure": "a calculated one from the Materials Project"}, "values": {"formation_energy_in_BEEF-vdW_in_eV_per_atom": -0.387, "spread_of_the_formation_energy_over_BEEF-vdW's_ensemble_in_eV_per_atom": 0.044}, "notes_on_the_results": {"notes": ["The crystal was relaxed again in BEEF-vdW, from its ground state's magnetic order, and its volume grew by 0.7%.", "Formation energy: −0.387 eV per atom, with a spread of 0.044, from hcp Ti (space group P6_3/mmc) and ferromagnetic hcp Co (space group P6_3/mmc)."], "on_the_method": {"uncertainty_of_the_calculation": {"formation energy": "0.04 eV per atom"}}}, "run_times": {"this_calculation": ["VASP, BEEF-vdW single point (2 atoms, 256 k-points, spin-polarised, light settings): 15 s on 16 vCPUs (Intel Xeon).", "The learned potential PET-OMat, finite-difference Hessian to precondition DFT's relaxation, 2 runs (2 atoms): 8 to 9 s each on 4 vCPUs (AMD EPYC).", "VASP, BEEF-vdW relaxation, 2 runs (2 atoms, spin-polarised, 3 steps): 2.4 min (2,048 k-points) and 3.2 min (4,000 k-points) on 16 vCPUs (AMD EPYC).", "VASP, BEEF-vdW single point with its error ensemble, 3 runs (2 atoms): from 30 s (3,888 k-points) to 63 s (5,733 k-points, spin-polarised) on 16 vCPUs (AMD EPYC), summing to 2.2 min.", "Together these used 2.2 vCPU-hours."]}}